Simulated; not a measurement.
{"formula": "Ni5Si2P3", "space_group": "Pbca", "property": "Bader charges", "method": {"name": "r²SCAN, with Bader's analysis of the density", "program": "our DFT code", "known_error": "In our tests on over 100 crystals, our DFT code's and VASP's mean charges of an element differed by 0.01 e in the median, and by about 0.3 e at most, in perchlorates, where our DFT code's match a calculation with all the electrons."}, "notes": ["Sites are numbered by element in the order of the structure's list, and are given only where an element's atoms differ by 0.05 e or more.", "A Bader charge is not an oxidation state: in a salt it's usually smaller, and in an alloy it also counts how the atoms share the space.", "Our own script averages the atoms' charges, and gives any maximum of the density on a bond between two like atoms of a non-metal or metalloid to those atoms.", "Electrons between the atoms, as in an electride, count as an atom's unless the density has a maximum there."], "caution": "The crystal's structure or ground state is in some doubt; see the notes after the results.", "structure": {"cell": {"a": 4.889, "b": 33.978, "c": 5.913}, "sites": [["Ni", "8c", 0.0231, 0.1261, 0.301], ["Ni", "8c", -0.0064, 0.0797, 0.6972], ["Ni", "8c", 0.0169, 0.5202, 0.3053], ["Ni", "8c", -0.0046, 0.6738, 0.8011], ["Ni", "8c", 0.0072, 0.2197, 0.28], ["Si", "8c", 0.1877, 0.1255, 0.9297], ["Si", "8c", 0.2308, 0.2271, 0.9113], ["P", "8c", 0.1749, 0.5233, 0.9422], ["P", "8c", 0.3243, 0.0783, 0.4377], ["P", "8c", 0.1765, 0.674, 0.4353]], "relaxed_in": "r²SCAN", "starting_structure": "a measured one from the Crystallography Open Database"}, "values": {"mean_charges_e": {"Ni": -0.05, "Si": 0.59, "P": -0.31}, "charges_of_unlike_sites_e": {"Ni1": 0.03, "Ni2": -0.05, "Ni3": 0.22, "Ni4": -0.19, "Ni5": -0.27, "Si1": 0.65, "Si2": 0.53, "P1": -0.22, "P2": -0.33, "P3": -0.38}, "mean_basin_volumes_Å3": {"Ni": 10.9, "Si": 12.0, "P": 14.8}}, "ground_state": {"method": "r²SCAN", "program": "our DFT code", "energy_above_hull_meV_per_atom": 32, "magnetic_order": "none"}, "notes_on_the_results": {"notes": ["The remaining notes are on the crystal's structure and ground state.", "The crystal's relaxation moved far from the starting structure."]}, "run_times": {"this_property": ["Our DFT code, r²SCAN single point with Bader charges (80 atoms, 84 k-points): 6.3 min on 16 vCPUs (Intel Xeon)."]}}